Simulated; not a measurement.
{"formula": "Ba2MgRh", "space_group": "R3m", "property": "magnetic ground state among collinear orders", "method": {"name": "r²SCAN+rVV10", "program": "dft", "known_error": "On metals with no moment on V to Ni or in an f shell in our tests, it told rightly whether a magnet has a net moment or is an antiferromagnet in 4 of 7, gave moments to 7 of 18 that have no magnetic order, and made weak magnets' moments several times too large. Its competing phases and elements may have used any of our builds. Put on one zero, their energies agreed within 0.13 meV per atom in nine of ten, but about one magnetic run in fifty ended in another state."}, "notes": ["The moments are spins alone, and a site's is that within a sphere whose radius is about 0.4 of its atom's shortest bond.", "A label such as Ba1 counts that element's sites, in the structure's order.", "r²SCAN+rVV10 can give a metal moments that are too large, or that the real one lacks, and can choose the wrong order."], "caution": "Some of these results are doubtful; see the notes after them.", "structure": {"cell": {"a": 4.582, "c": 25.166}, "sites": [["Ba", "3a", 0, 0, 0], ["Ba", "3a", 0, 0, 0.1723], ["Mg", "3a", 0, 0, 0.4196], ["Rh", "3a", 0, 0, 0.7534]], "relaxed_in": "r²SCAN+rVV10", "starting_structure": "a calculated one from the Alexandria database"}, "values": {"magnetic_order": "ferromagnetic", "kind_of_order_is_decided_in_this_method": false, "net_moment_μB_per_formula_unit": 0.64, "magnetisation_T": 0.049, "site_moments_μB": {"Ba1": 0.05, "Ba2": 0.04, "Rh": 0.06}, "spin_polarisation_at_fermi_level_percent": -9, "list_of_orders": [{"order": "parallel spins", "energy_meV_per_magnetic_atom": 0}, {"order": "no moments", "energy_meV_per_magnetic_atom": 28}]}, "ground_state": {"method": "r²SCAN+rVV10", "program": "dft", "energy_above_hull_meV_per_atom": 88}, "notes_on_the_results": {"notes": ["By their coarse meshes of k-points, the list's energies can be several meV off.", "The polarisation is averaged over about 0.1 eV, and is negative since it favours the minority spin.", "The magnetic order is undecided, since no order with opposed spins was tried. The values are for parallel spins.", "This is the lowest state found from two collinear starts. The list's distances and energies, per Rh, are from rougher runs with fewer k-points, on the structure relaxed from parallel spins. With the two compared states relaxed and with the full k-points, the best other state lies 20 meV per Rh higher. Most of the moment lies outside the spheres of the atoms that count as magnetic, so these energies aren't couplings between those atoms' spins."]}}